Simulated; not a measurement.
{"property": "migration barrier of a dopant or an impurity", "host": "GaN", "host_structure": "wurtzite", "guest": "Mg", "defect": "interstitial Mg", "charge": 2, "unpaired_electrons": 0, "choice_of_charge": "Only this charge was tried. It needn't be the stable one at a given Fermi level.", "definition": "The highest point of the lowest path that was found on which the guest can travel without end in at least one direction, counted from the defect's lowest form (a form is a relaxed local minimum), at a fixed charge and spin. As for diffusion in equilibrium, the path needn't pass through that form, though a guest that starts there has to get out of it first. The guest may take a host atom's site while that atom stays beside it (within 3.3 Å for the lowest form, unless the path has a lower one, and about 4.7 Å on the way, or 0.3 Å more in the larger cell). It leaves out the energy to form the defect, and any trapping at others.", "method": "Plane-wave PAW DFT in our DFT code, on the host's r²SCAN lattice, with the supercell fixed and all atoms free. Forms were relaxed from many starts and joined by climbing-image elastic bands, in r²SCAN at 420 eV, in 96 sites with one mean-value k-point. The search then went on from its low forms and hops in 300 sites with one mean-value k-point. In all it took 77 relaxations and 46 bands in r²SCAN. r²SCAN's barrier is from single points on the deciding structures, at 520 eV with 2×2×2 k-points. HSE06's adds to each of those the change from r²SCAN to HSE06 in the 96-site cell, where both relaxed the forms and the bands. HSE06 had no search of its own. The barrier has no spin polarisation. Single points at 420 eV, with the searches' k-points, then tested the lowest form and the highest saddle against r²SCAN's triplet and, if that lay under 2.5 eV above, against a start with opposite spins. Warnings about magnetism can come from those. A charged cell has a uniform background, and no correction, which would nearly cancel in a barrier. There is no zero-point, thermal, spin–orbit or added dispersion term.", "known_errors": "Against measured barriers of interstitials, r²SCAN missed 13 in covalent semiconductors, mostly silicon, by 0.11 eV on average (at worst 0.75 too low); 5 of H, Li and He in TiO₂, SnO₂ and In₂O₃ by 0.42 eV on average (at worst 1.15 too low); and 10 loosely measured ones, most in nitrides, by 0.43 eV on average (at worst 1.15 too low). HSE06 did about as well. None was of a halogen or in HfO₂, ZrO₂ or Al₂O₃, and a measured barrier can include trapping or be along a harder direction. The search can miss a lower form or path. A second one, with other random starts and twice the effort, moved 3 of 97 barriers by over 0.1 eV. VASP, on the same structures, came within 0.02 eV of 18 r²SCAN barriers of closed-shell defects in hosts with a gap, on average, and 0.11 at worst.", "migration_barrier_eV": {"r2SCAN": 2.07, "HSE06": 2.11}, "r2SCAN_barrier_is_for_travel": "in all three dimensions, to within about 0.05 eV", "directions": {"about": "These are r²SCAN's as relaxed, and those by extent count from form A. Directions and planes are in the conventional cell, and stand for their equivalents, which together may span more dimensions than one path does. All but the lowest had a lighter search, and so are upper bounds.", "r2SCAN_barriers_by_extent_of_travel_eV": {"along [0 0 1]": 2.07, "in all three dimensions": 2.08}}, "path": {"about": "Structures and energies here are r²SCAN's as relaxed, before the final single points, and energies count from form A. A letter stands for all of a form's copies by symmetry, and a hop may be taken either way. Up to five of the lowest forms are listed, with those on the path. Other atoms than those named may lie well off their sites.", "forms": {"A": {"r2SCAN_energy_eV": 0.0, "is": "Mg between the sites. Nearest to the guest are 3 N at 2.03 to 2.04 Å, 3 Ga at 2.35 Å and 3 N at 2.38 Å."}, "B": {"r2SCAN_energy_eV": 1.71, "is": "Mg between the sites, with a displaced Ga atom 2.4 Å from it. Nearest to the guest are 4 N at 1.89 to 2.10 Å."}, "C": {"r2SCAN_energy_eV": 2.23, "is": "Mg on a site of Ga, with a displaced Ga atom 2.5 Å from it. Nearest to the guest are 2 N at 1.95 to 1.96 Å and 2 N at 2.20 Å."}, "D": {"r2SCAN_energy_eV": 2.25, "is": "Mg between the sites. Nearest to the guest are 4 N at 1.84 to 2.00 Å and 1 Ga at 2.10 Å."}}, "hops": [{"hop": 1, "between": ["A", "A"], "largest_moves": "Mg by 2.6 Å", "r2SCAN_energies_along_it_eV": [0.0, 0.85, 2.07, 1.45, 0.45, 0.0], "is_the_highest": true}], "a_sequence_of_hops_that_repeats": [1], "at_the_highest_saddle": "Nearest to the guest are 3 N at 1.91 Å and 3 Ga at 2.27 Å.", "in_HSE06": "Its value is from another path than this one, which comes close in r²SCAN."}, "r2SCAN_as_relaxed_by_sites_in_the_supercell_eV": {"96": 2.09, "300": 2.07, "96, for the larger cell's form and saddle": 2.11}, "structures": {"about": "The cells are the host's r²SCAN ones. The atoms are those within 4.5 Å of the guest, in Å from it, as r²SCAN relaxed them. The saddle needn't lie beside the lowest form.", "space_group": "P6_3mc (186)", "conventional_cell_ang": [[3.183, 0.0, 0.0], [-1.591, 2.757, 0.0], [0.0, 0.0, 5.183]], "supercell_ang": [[0.0, 0.0, 15.55], [15.915, 0.0, 0.0], [-7.957, 13.783, 0.0]], "lowest_form": ["Mg 0.00 0.00 0.00", "N -1.56 -0.90 0.94", "N 1.57 -0.90 0.94", "N 0.00 1.81 0.94", "Ga 0.00 2.06 -1.12", "Ga -1.78 -1.03 -1.12", "Ga 1.79 -1.03 -1.12", "N -1.55 0.90 -1.57", "N 0.00 -1.79 -1.57", "N 1.55 0.90 -1.57", "Ga 0.00 -1.95 1.70", "Ga -1.69 0.97 1.70", "Ga 1.69 0.97 1.70", "Ga -3.19 1.84 -0.97", "Ga 0.00 -3.68 -0.97", "Ga 3.19 1.84 -0.97", "N -3.21 1.85 0.98", "N 0.00 -3.71 0.98", "N 3.21 1.85 0.98", "Ga -3.19 -1.84 1.61", "Ga 0.00 3.69 1.61", "Ga 3.19 -1.84 1.61", "Ga -1.59 0.92 -3.58", "Ga 0.00 -1.84 -3.58", "Ga 1.60 0.92 -3.58", "N -1.60 0.92 3.60", "N 0.00 -1.84 3.60", "N 1.60 0.92 3.60", "N 0.00 3.81 -1.68", "N -3.30 -1.91 -1.68", "N 3.30 -1.90 -1.68"], "highest_saddle": ["Mg 0.00 0.00 0.00", "N 0.00 1.88 -0.33", "N 1.62 -0.94 -0.33", "N -1.63 -0.94 -0.33", "Ga 0.00 -2.23 0.38", "Ga 1.93 1.12 0.38", "Ga -1.94 1.12 0.38", "N 1.60 0.93 2.24", "N -1.61 0.93 2.25", "N 0.00 -1.85 2.25", "Ga 0.00 1.87 -2.34", "Ga 1.62 -0.94 -2.34", "Ga -1.62 -0.94 -2.34", "Ga 0.00 1.87 2.89", "Ga 1.62 -0.94 2.89", "Ga -1.62 -0.94 2.89", "N 1.60 0.92 -2.92", "N -1.60 0.92 -2.92", "N 0.00 -1.84 -2.92", "Ga 0.00 3.73 0.29", "Ga 3.23 -1.86 0.29", "Ga -3.23 -1.86 0.29", "N 3.35 1.93 -0.41", "N -3.35 1.93 -0.41", "N 0.00 -3.87 -0.41", "N 0.00 3.69 2.24", "N 3.19 -1.84 2.24", "N -3.19 -1.84 2.24", "Ga 3.21 1.85 -2.37", "Ga -3.21 1.85 -2.36", "Ga 0.00 -3.71 -2.36"]}, "warnings_in_any_run_including_those_set_aside": {"cutoff_below_recommended": "The cutoff of 420 eV is below the recommended 500 eV.", "neb_end_point": "The last end point is at least 1.682 eV higher than another geometry on the same side of the energy maximum, so the barrier from this end point is underestimated.", "lost_moment": "An atom or the cell lost its initial magnetic moment."}, "run_times": ["a first look at one charge, with several r²SCAN relaxations side by side, in our DFT code (97 atoms): 156 s on 16 vCPUs (AMD EPYC).", "a stretch of the search, which is many r²SCAN relaxations and elastic bands, in our DFT code, 3 runs (97 to 301 atoms): 793 to 5,716 s each on 16 vCPUs (AMD EPYC).", "r²SCAN single point, in our DFT code, 2 runs (97 atoms): 21 s each on 16 vCPUs (AMD EPYC).", "r²SCAN single point, at the higher cutoff and on the finer mesh, in our DFT code, 4 runs (301 atoms): 457 to 542 s each on 16 vCPUs (AMD EPYC).", "relaxations in r²SCAN and then in HSE06, in our DFT code (97 atoms): 93 s on 16 vCPUs (AMD EPYC).", "elastic bands in r²SCAN and then in HSE06, with their ends' relaxations, in our DFT code, 3 runs (97 atoms): 359 to 488 s each on 16 vCPUs (AMD EPYC).", "HSE06 single point, in our DFT code (97 atoms): 87 s on 16 vCPUs (AMD EPYC).", "r²SCAN single points that test a closed shell against spin-polarised states, in our DFT code, 3 runs (97 to 301 atoms): 43 to 533 s each on 16 vCPUs (AMD EPYC)."]}